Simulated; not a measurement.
{"material": "amorphous SiO₂/largely crystalline HfO₂ with an oxide layer of 75% Zr and 25% Gd", "family": "dipole layers between amorphous silica and largely crystalline hafnia", "design": {"dopant": "Gd", "codopant": "Zr", "share": 75}, "added_cations_1e14_per_cm2": {"Gd": 1.81, "Zr": 5.44}, "method": "Learned potentials made this structure. NEP89 quenched the two films, and PET-MAD relaxed them, and then, with every mass set to 25 u, melted the middle of the stack at 5000 K, held it at 3200 K for 4.5 ps, cooled it to 1400 K in 9 ps and then to 100 K, and relaxed it. r²SCAN in VASP at 420 eV (PAW, Γ point, dipole correction) then relaxed it for up to 12 steps, towards 0.12 eV/Å. Atoms tagged 0 stayed where the potentials put them, and those tagged 2 moved as one body. A threshold shift is the vacuum step of a blank, which is the same stack with a layer of HfO₂, less this stack's. The learned potential is poor for open 4f shells, so it melted Y in place of Gd, and only the DFT relaxation tells the two apart. There Gd is trivalent, with its 4f electrons held in the core, so their levels are left out of the gap. Our DFT code has no PAW file of Eu, Gd or Yb with 4f in the core, so VASP calculated these cells. The undoped ones are our DFT code's.", "check_against_measurements": "This method missed its check: for six elements, differences between mean shifts were 0.32 V off, where 0.25 was allowed and predicting no change gives 0.44. That supports a large change's direction, and not its size. The other quantities are unchecked. Measured with Gd alone, in other stacks: about −0.35 V from a cap of unknown dose, though +0.11 V without the gate's silicon overlayer (Caraveo-Frescas et al., Applied Physics Letters, 2012). No measured shift was compared for Zr.", "limits": "There is no silicon channel, gate metal or fixed charge, and the layer was put at the interface by hand. The potentials have no explicit long-range electrostatics. PET-MAD's energies favour large dipoles more than r²SCAN's do, so it probably exaggerates differences between layers. The slab's free faces can set its gap. The melt's height is fixed by an assumed volume for each oxide, which the added thickness mostly repeats.", "note": "This is one small glass. Its step scatters from glass to glass by 0.6 to 1.2 V, depending on the layer, so only the mean of many is a prediction. A state's shares are of its weight inside VASP's PAW spheres, and another division would give other shares.", "zero_of_the_shifts": "The blank only adds HfO₂ to HfO₂, which should shift nothing, yet its vacuum step lies 0.26 ± 0.05 V from that of the stack with no layer, for an unknown cause. So the zero of these shifts is unsure by about that much, and those from the blank were mostly more negative than the measured ones. This layer's mean shift is negative from the blank and positive from the stack with no layer, so the calculation doesn't show which way it moves a threshold.", "threshold_shift_of_all_cells_V": {"mean": -0.094, "standard_error": 0.072, "cells": 128, "mean_from_the_stack_with_no_layer": 0.171}, "r2SCAN": {"vacuum_step_hafnia_less_silica_eV": -1.803, "slab_gap_eV": 3.927, "highest_filled_state_shares": {"O": 0.95, "Si": 0.0, "Hf": 0.0, "Zr": 0.02, "Gd": 0.02}, "lowest_empty_state_shares": {"O": 0.14, "Si": 0.0, "Hf": 0.85, "Zr": 0.01, "Gd": 0.0}, "threshold_shift_V": 0.177, "largest_force_left_eV_per_angstrom": 0.163, "dopants": {"Gd": {"effective_coordination_number": 4.97, "oxygen_bond_angstrom": 2.264, "share_of_its_oxygens_on_Si": 0.4, "share_of_its_oxygens_on_Hf": 0.6}, "Zr": {"effective_coordination_number": 4.67, "oxygen_bond_angstrom": 2.045, "share_of_its_oxygens_on_Si": 0.37, "share_of_its_oxygens_on_Hf": 0.56}}, "Si_O_Si_bridges": 41, "oxygens_on_one_Si": 14, "O_O_bonds": 0}, "structure_from_the_learned_potentials": {"cell_angstrom": [10.5, 10.5, 30.0], "elements": "O Si O O O O O O O O O O O Si Si Si O O Si Si O O O O Si Si O Si Si O Si O Si O O O O Si O Si Si O O O Si O O O O O Si O O O O O O O Si O Si O Si O O Si Si Si Si O O O O Hf O O O Hf O O O Hf O O Hf O O Hf Hf O O Hf O O O O Hf O O O O Hf Hf O Hf O Hf Hf O Hf O O O Hf O O Hf O O Hf O O O Hf Hf O Hf O O O O Hf Hf O O Hf O O O O O Hf O O O Zr Zr O O Zr O O O Gd Zr O O O O O Gd Zr O Zr O O O", "tags": "10011000111011110011001000001110011011000111110101101001111000011100110012112122211122112221111112212122222121121222112122112111221221122111222111111111111111111111111", "positions_angstrom": [[10.201, 7.701, 14.366], [8.002, 7.991, 6.375], [7.133, 3.147, 7.746], [7.978, 6.509, 9.736], [1.643, 7.636, 10.275], [8.863, 3.274, 5.838], [6.727, 7.056, 5.988], [1.797, 2.548, 8.825], [3.751, 6.514, 11.17], [1.825, 4.069, 17.676], [0.22, 4.235, 12.957], [3.029, 1.208, 6.911], [0.716, 9.301, 12.082], [4.854, 0.81, 15.252], [0.425, 4.764, 11.494], [1.697, 5.612, 17.157], [7.755, 9.486, 5.713], [6.931, 1.698, 5.489], [6.319, 5.905, 12.463], [0.677, 0.491, 11.931], [6.109, 5.636, 8.121], [7.339, 0.576, 7.849], [10.307, 3.714, 10.395], [2.779, 5.827, 8.726], [5.842, 5.8, 6.534], [6.678, 1.872, 8.616], [9.803, 2.257, 8.294], [6.895, 0.259, 6.291], [4.952, 9.187, 9.785], [3.836, 1.192, 16.522], [4.091, 7.793, 12.087], [10.271, 7.116, 8.506], [10.006, 3.238, 6.975], [2.09, 1.206, 12.201], [4.623, 1.752, 11.562], [5.298, 10.439, 6.293], [6.022, 5.418, 10.896], [6.057, 1.125, 11.156], [10.113, 4.796, 7.421], [2.876, 5.554, 7.127], [8.895, 7.682, 9.164], [6.923, 2.127, 10.184], [10.428, 6.437, 11.673], [6.035, 10.283, 10.24], [0.324, 7.973, 11.144], [5.754, 4.849, 13.613], [8.03, 8.326, 7.96], [1.902, 4.943, 10.926], [1.516, 6.285, 6.542], [6.196, 1.729, 15.009], [3.484, 1.879, 12.748], [4.183, 9.732, 8.458], [6.974, 0.759, 12.415], [0.881, 2.665, 6.326], [4.234, 6.1, 6.403], [9.515, 8.571, 10.366], [7.007, 4.526, 20.13], [4.004, 9.076, 11.098], [2.501, 6.25, 10.227], [3.01, 3.944, 6.933], [10.464, 6.344, 7.082], [6.355, 4.455, 5.719], [4.367, 0.51, 7.496], [3.321, 3.362, 13.362], [0.19, 1.069, 10.492], [6.38, 6.292, 9.582], [2.219, 2.569, 7.245], [7.271, 3.165, 6.133], [0.314, 2.41, 9.56], [5.631, 7.749, 9.517], [9.401, 7.14, 6.076], [5.075, 1.674, 8.399], [0.198, 6.248, 17.281], [9.154, 9.995, 24.083], [3.791, 7.16, 20.81], [1.796, 9.447, 19.132], [5.653, 8.531, 22.69], [0.226, 7.993, 18.717], [2.154, 0.754, 22.503], [2.154, 3.28, 22.691], [7.404, 0.788, 24.459], [8.967, 0.575, 17.088], [6.902, 4.521, 17.563], [2.272, 5.696, 15.68], [7.403, 7.413, 22.98], [3.902, 6.039, 24.451], [7.969, 2.335, 16.778], [6.862, 3.682, 15.578], [2.154, 9.996, 24.084], [3.905, 8.847, 24.511], [9.152, 0.749, 22.5], [5.651, 0.86, 20.4], [7.138, 9.96, 20.609], [4.24, 9.939, 19.889], [8.169, 3.232, 14.063], [4.028, 4.763, 19.699], [8.972, 0.433, 20.532], [3.904, 0.789, 24.454], [2.154, 8.53, 22.692], [4.675, 6.674, 15.343], [5.654, 6.006, 22.498], [2.21, 5.614, 20.409], [3.904, 2.164, 22.984], [9.154, 3.274, 22.695], [5.654, 4.748, 24.08], [7.401, 3.599, 24.51], [3.902, 7.415, 22.981], [0.518, 2.771, 18.84], [7.403, 8.847, 24.506], [5.688, 5.889, 20.385], [3.892, 1.817, 20.912], [0.405, 3.596, 24.51], [9.44, 4.058, 18.506], [5.655, 9.998, 24.083], [9.155, 8.526, 22.692], [0.401, 6.037, 24.46], [8.694, 5.549, 17.464], [1.138, 4.019, 20.259], [9.157, 5.998, 22.499], [2.379, 0.522, 20.412], [2.148, 6.003, 22.501], [3.904, 3.598, 24.509], [0.482, 1.374, 20.656], [3.725, 8.201, 18.967], [0.403, 7.409, 22.985], [0.738, 7.08, 20.457], [7.543, 3.068, 18.901], [8.717, 7.323, 18.317], [0.404, 8.846, 24.511], [7.403, 6.04, 24.451], [9.146, 1.632, 18.956], [2.153, 4.747, 24.083], [7.402, 2.162, 22.985], [7.184, 7.261, 20.863], [2.377, 1.622, 18.741], [0.404, 2.161, 22.984], [5.654, 3.281, 22.689], [9.526, 9.23, 19.738], [3.965, 0.867, 13.906], [7.54, 10.033, 17.944], [5.656, 0.755, 22.502], [9.154, 4.746, 24.083], [0.402, 0.786, 24.455], [7.441, 1.951, 20.835], [5.753, 2.057, 18.789], [3.915, 4.902, 14.606], [3.872, 8.384, 15.167], [8.268, 5.3, 15.604], [5.563, 7.38, 12.637], [8.135, 1.346, 13.819], [1.965, 9.87, 15.17], [2.348, 6.596, 18.404], [7.855, 6.148, 12.647], [3.97, 3.116, 18.001], [7.343, 8.476, 19.219], [0.43, 1.458, 17.092], [3.3, 8.828, 17.132], [5.287, 9.753, 15.342], [10.102, 0.714, 13.15], [3.103, 7.992, 13.328], [9.456, 5.723, 13.829], [0.068, 9.478, 14.634], [0.076, 9.38, 16.983], [1.994, 0.075, 17.069], [5.58, 7.414, 18.791], [8.781, 10.46, 15.195], [4.774, 3.856, 16.038]]}, "structure_after_r2SCAN": {"cell_angstrom": [10.5, 10.5, 30.0], "elements": "O Si O O O O O O O O O O O Si Si Si O O Si Si O O O O Si Si O Si Si O Si O Si O O O O Si O Si Si O O O Si O O O O O Si O O O O O O O Si O Si O Si O O Si Si Si Si O O O O Hf O O O Hf O O O Hf O O Hf O O Hf Hf O O Hf O O O O Hf O O O O Hf Hf O Hf O Hf Hf O Hf O O O Hf O O Hf O O Hf O O O Hf Hf O Hf O O O O Hf Hf O O Hf O O O O O Hf O O O Zr Zr O O Zr O O O Gd Zr O O O O O Gd Zr O Zr O O O", "tags": "10011000111011110011001000001110011011000111110101101001111000011100110012112122211122112221111112212122222121121222112122112111221221122111222111111111111111111111111", "positions_angstrom": [[10.384, 7.53, 14.412], [8.002, 7.991, 6.375], [7.133, 3.147, 7.746], [7.958, 6.549, 9.773], [1.63, 7.574, 10.263], [8.863, 3.274, 5.838], [6.727, 7.056, 5.988], [1.797, 2.548, 8.825], [3.693, 6.496, 11.272], [2.207, 3.55, 18.045], [0.2, 4.218, 12.99], [3.029, 1.208, 6.911], [0.774, 9.201, 12.084], [5.069, 0.406, 15.483], [0.373, 4.747, 11.518], [2.094, 5.116, 17.586], [7.755, 9.486, 5.713], [6.931, 1.698, 5.489], [6.213, 5.824, 12.428], [0.794, 0.435, 11.941], [6.109, 5.636, 8.121], [7.339, 0.576, 7.849], [10.276, 3.669, 10.427], [2.779, 5.827, 8.726], [5.842, 5.8, 6.534], [6.678, 1.872, 8.616], [9.803, 2.257, 8.294], [6.895, 0.259, 6.291], [4.912, 9.182, 9.821], [4.122, 0.784, 16.788], [4.09, 7.772, 12.181], [10.271, 7.116, 8.506], [10.006, 3.238, 6.975], [2.249, 0.93, 12.406], [4.756, 1.65, 11.807], [5.298, 10.439, 6.293], [6.003, 5.417, 10.84], [6.172, 1.066, 11.255], [10.113, 4.796, 7.421], [2.876, 5.554, 7.127], [8.895, 7.682, 9.164], [6.927, 2.074, 10.198], [10.353, 6.396, 11.66], [6.02, 10.237, 10.33], [0.311, 7.891, 11.114], [5.406, 4.754, 13.342], [8.03, 8.326, 7.96], [1.853, 4.909, 10.932], [1.516, 6.285, 6.542], [6.509, 1.206, 15.348], [3.634, 1.611, 13.008], [4.183, 9.732, 8.458], [7.176, 0.722, 12.47], [0.881, 2.665, 6.326], [4.234, 6.1, 6.403], [9.532, 8.575, 10.366], [7.364, 3.945, 20.58], [3.966, 9.032, 11.145], [2.513, 6.198, 10.25], [3.01, 3.944, 6.933], [10.464, 6.344, 7.082], [6.355, 4.455, 5.719], [4.367, 0.51, 7.496], [3.342, 2.999, 13.765], [0.368, 1.07, 10.525], [6.363, 6.318, 9.562], [2.219, 2.569, 7.245], [7.271, 3.165, 6.133], [0.326, 2.409, 9.56], [5.581, 7.75, 9.495], [9.401, 7.14, 6.076], [5.075, 1.674, 8.399], [0.593, 5.742, 17.732], [9.555, 9.344, 24.5], [4.192, 6.599, 21.225], [2.233, 8.802, 19.726], [6.054, 7.88, 23.107], [0.579, 7.45, 19.256], [2.554, 0.103, 22.92], [2.555, 2.628, 23.109], [7.805, 0.137, 24.876], [9.424, -0.002, 17.405], [7.348, 3.99, 18.044], [2.665, 5.3, 16.112], [7.804, 6.762, 23.397], [4.303, 5.388, 24.868], [8.308, 1.748, 17.233], [7.3, 3.086, 16.147], [2.555, 9.345, 24.502], [4.306, 8.196, 24.928], [9.553, 0.098, 22.917], [6.028, 0.324, 20.811], [7.509, 9.438, 20.94], [4.668, 9.419, 20.23], [8.35, 2.814, 14.431], [4.43, 4.212, 20.107], [9.371, -0.137, 20.932], [4.305, 0.138, 24.872], [2.555, 7.878, 23.11], [4.933, 6.341, 15.433], [6.055, 5.354, 22.915], [2.632, 5.053, 20.834], [4.304, 1.513, 23.401], [9.554, 2.623, 23.112], [6.055, 4.097, 24.497], [7.802, 2.948, 24.927], [4.303, 6.764, 23.399], [0.905, 2.219, 19.246], [7.804, 8.196, 24.924], [6.069, 5.339, 20.8], [4.279, 1.232, 21.347], [0.806, 2.945, 24.927], [9.835, 3.487, 18.934], [6.056, 9.346, 24.5], [9.556, 7.875, 23.109], [0.802, 5.386, 24.877], [9.14, 5.004, 17.882], [1.584, 3.445, 20.635], [9.558, 5.347, 22.916], [2.774, -0.047, 20.826], [2.549, 5.352, 22.918], [4.305, 2.947, 24.926], [0.879, 0.814, 21.079], [4.092, 7.686, 19.347], [0.804, 6.758, 23.402], [1.133, 6.468, 20.954], [7.956, 2.511, 19.373], [9.109, 6.718, 18.81], [0.805, 8.194, 24.928], [7.804, 5.389, 24.868], [9.555, 1.021, 19.332], [2.554, 4.096, 24.5], [7.803, 1.51, 23.402], [7.56, 6.684, 21.284], [2.748, 1.028, 19.129], [0.805, 1.51, 23.401], [6.054, 2.63, 23.106], [9.88, 8.585, 20.338], [4.212, 0.578, 14.117], [8.063, 9.374, 18.253], [6.057, 0.104, 22.92], [9.555, 4.095, 24.5], [0.802, 0.135, 24.872], [7.854, 1.378, 21.259], [6.156, 1.52, 19.208], [4.218, 4.48, 14.892], [4.009, 7.983, 15.43], [8.648, 4.78, 16.022], [5.608, 7.367, 12.606], [8.296, 0.962, 14.032], [2.107, 9.424, 15.568], [2.76, 6.056, 18.846], [7.734, 5.87, 12.863], [4.362, 2.591, 18.324], [7.716, 7.915, 19.624], [0.799, 1.024, 17.448], [3.637, 8.36, 17.515], [5.429, 9.325, 15.508], [10.225, 0.596, 13.161], [3.2, 7.975, 13.512], [9.395, 5.549, 14.046], [0.496, 9.269, 14.382], [0.462, 8.966, 17.785], [2.252, -0.445, 17.498], [5.946, 6.867, 19.206], [9.388, 10.164, 15.398], [5.262, 3.458, 16.312]]}, "run_times": ["melt and quench of 2 cells with the learned potential PET-MAD, 64 runs (167 atoms): 2,199 to 8,080 s each on 4 vCPUs (AMD EPYC, Intel Xeon).", "r²SCAN relaxation in VASP, 128 runs (167 atoms): 835 to 5,429 s each on 16 vCPUs (AMD EPYC, Intel Xeon).", "HSE06 single point in VASP, 4 runs (167 atoms): 1,705 to 3,071 s each on 16 vCPUs (AMD EPYC, Intel Xeon)."]}